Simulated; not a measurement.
{"molecule": "HfMe(NMe2)2", "what": "The cross section and rate for the ionisation of bis(dimethylamido)(methyl)hafnium by electrons, with its polarisability, in the gas", "formula": "C5H15HfN2", "ligands": {"Me": "methyl", "NMe2": "dimethylamido"}, "about": "Each species is calculated as one molecule in vacuum, in its lowest form found. Molecules are chosen to fill series, and some have never been made.", "series": ["The ions of MMe(NMe2)2, in the gas", "The ions of Hf(NMe2)2X, in the gas", "The ions of HfMeX2, in the gas", "The ions of HfMe₃₋ₙ(NMe2)ₙ, in the gas", "The ions of HfMe(NMe2)ₙ, in the gas"], "method": {"structure": "The lowest form found of the neutral, a doublet, from starts that the learned potential OrbMol-v2 proposed. It was relaxed in ωB97X-D3(BJ), in PySCF.", "cross_section": "The binary-encounter-Bethe (BEB) model of Kim and Rudd (Phys. Rev. A 50, 3954), a formula with no fitted constant, on the binding and kinetic energies of Hartree–Fock orbitals from PySCF 2.15.1. Those are in def2-TZVP. The level with the largest share (100%) of the orbital that ωB97X-D3(BJ)'s ion lacks is moved to ωB97M-V's vertical ionisation energy, as is any that lies above that, and the others keep Hartree–Fock's energies, which are often too deep. The rates depend strongly on those levels, so they're rougher than the peak. It's the total over all the ions that a collision gives, but leaves out excitation followed by autoionisation. Orbitals of like energies are listed together. Atoms beyond Ne have that basis uncontracted, and SBKJC core potentials, after Huo and Kim (Chem. Phys. Lett. 319, 576). Ionisation from those cores is left out.", "on_G₀W₀'s_levels": "The same sum, on ωB97X-D3(BJ)'s orbitals in that basis, with their binding energies from PySCF's G₀W₀ (density-fitted, by analytic continuation), and with no level moved. Each estimates a band of the photoelectron spectrum, without spin–orbit coupling, though beyond about 20 eV a real band often breaks up into satellites. Levels that DFT puts deeper than 40 eV only keep DFT's energies, and are marked so. A level's make-up is Löwdin's, in the free atoms' orbitals. Each spin has levels of its own, which only roughly stand for the ion's multiplets.", "dipole_and_polarisability": "ωB97M-V without its VV10 term, in PySCF, with all electrons in x2c-TZVPPall and diffuse functions. The polarisability is the electronic part alone, from the dipole in small static fields."}, "checks_against_measurements": ["On 1 measured peak cross section of a transition metal's compound, BEB on Hartree–Fock's levels is off by 0.30 Å² (2.0%), but that is too few to judge. BEB on G₀W₀'s levels is off by 9.7%.", "The rates, and the cross sections away from the peak, aren't checked.", "On 23 measured first photoelectron bands of transition metals' compounds (mostly closed shells), G₀W₀ is off by a mean of 0.25 eV (2.6%) and at most 0.7 eV, which passes the limit of 5% that was set beforehand. Their deeper levels aren't checked.", "On 16 measured polarisabilities (of hydrides, halides, three metallocenes and OsO4), ωB97M-V is off by a mean of 0.31 Å³ (3.6%), which passes the limit of 6% that was set beforehand, as do its trends. It had no case like this one, so this counts as unchecked."], "vertical_ionisation_energy_eV": {"ωB97M-V": 5.77, "PBE0-D3(BJ)": 5.78, "r²SCAN-D4": 5.86, "B2GP-PLYP-D3(BJ)": 5.71}, "Hartree–Fock_orbitals_[binding_eV,kinetic_eV,electrons]": [[6.7, 23.0, 1, "moved to the ionisation energy"], [9.0, 37.8, 1], [9.4, 38.8, 2], [9.6, 39.2, 1], [10.3, 30.8, 2], [12.2, 42.6, 2], [12.6, 39.7, 2], [13.6, 32.5, 2], [14.0, 24.4, 2], [14.1, 33.2, 2], [14.3, 27.0, 2], [14.6, 27.3, 4], [16.2, 33.7, 4], [16.7, 25.9, 4], [16.7, 29.1, 2], [17.4, 28.0, 2], [22.3, 39.8, 4], [24.1, 32.5, 2], [25.8, 36.7, 4], [31.8, 47.0, 4], [43.1, 43.6, 2], [44.1, 42.6, 4], [80.3, 33.0, 2], [305.7, 436.0, 10], [422.4, 601.9, 4]], "BEB_cross_section_Å²": {"8 eV": 0.678, "10 eV": 1.37, "12 eV": 2.54, "15 eV": 4.72, "20 eV": 9.64, "30 eV": 16.7, "50 eV": 22.4, "70 eV": 23.6, "100 eV": 22.8, "200 eV": 18.0, "500 eV": 10.5, "1000 eV": 6.37}, "its_peak": {"eV": 72, "Å²": 23.6}, "BEB_rate_coefficient_for_Maxwellian_electrons_m³_per_s": {"kT = 2 eV": {"value": 1.9e-15, "with_the_methods'_highest_and_lowest_ionisation_energies": [1.8e-15, 2e-15]}, "kT = 3 eV": {"value": 8.9e-15, "with_the_methods'_highest_and_lowest_ionisation_energies": [8.6e-15, 9e-15]}, "kT = 5 eV": {"value": 4.1e-14, "with_the_methods'_highest_and_lowest_ionisation_energies": [4e-14, 4.1e-14]}, "kT = 10 eV": {"value": 1.8e-13, "with_the_methods'_highest_and_lowest_ionisation_energies": [1.8e-13, 1.8e-13]}}, "on_G₀W₀'s_levels": {"G₀W₀_levels_[binding_eV,kinetic_eV,electrons,make-up]": [[5.8, 23.3, 1, "66% Hf 5d, 31% Hf 6s"], [8.3, 39.9, 2, "70% N 2p"], [8.6, 39.1, 2, "60% N 2p"], [9.4, 31.7, 2, "70% C 2p"], [11.0, 44.3, 2, "44% N 2p, 20% C 2p"], [11.5, 40.7, 2, "42% N 2p, 24% C 2p"], [12.8, 32.9, 2, "55% C 2p, 36% H 1s"], [13.2, 25.0, 2, "57% C 2p, 38% H 1s"], [13.2, 33.5, 2, "52% C 2p, 33% H 1s"], [13.4, 27.6, 2, "54% C 2p, 34% H 1s"], [13.8, 28.0, 4, "59% C 2p, 38% H 1s"], [15.1, 34.9, 4, "48% C 2p, 28% N 2p"], [15.4, 26.2, 4, "52% C 2p, 26% H 1s"], [15.5, 29.2, 2, "51% C 2p, 26% H 1s"], [16.0, 28.0, 2, "47% C 2p, 23% H 1s"], [19.9, 40.9, 4, "32% H 1s, 22% C 2p"], [21.0, 33.2, 2, "51% C 2s, 41% H 1s"], [22.8, 37.9, 4, "48% C 2s, 32% H 1s"], [27.1, 47.6, 4, "41% N 2s, 27% C 2s"], [39.2, 43.1, 5, "98% Hf 5p"], [40.0, 42.5, 1, "95% Hf 5p", "DFT's"], [71.9, 33.5, 2, "97% Hf 5s", "DFT's"], [279.7, 435.5, 10, "99% C 1s", "DFT's"], [391.4, 601.4, 4, "100% N 1s", "DFT's"]], "BEB_cross_section_Å²": {"8 eV": 0.643, "10 eV": 1.78, "12 eV": 3.28, "15 eV": 6.14, "20 eV": 12.0, "30 eV": 19.9, "50 eV": 25.9, "70 eV": 26.9, "100 eV": 25.8, "200 eV": 20.1, "500 eV": 11.7, "1000 eV": 7.03}, "its_peak": {"eV": 69, "Å²": 26.9}, "BEB_rate_coefficient_for_Maxwellian_electrons_m³_per_s": {"kT = 2 eV": 2.3e-15, "kT = 3 eV": 1.1e-14, "kT = 5 eV": 5.1e-14, "kT = 10 eV": 2.1e-13}, "agreement": "Its first level, at 5.82 eV, is 1% above ωB97M-V's vertical ionisation energy. Its peak is 14% above that on Hartree–Fock's levels, and its rate at kT = 3 eV is 23% above theirs."}, "in_ωB97M-V": {"dipole_moment_D": 1.2, "mean_polarisability_Å³": 20.9}, "atoms_in_ωB97X-D3(BJ)_Å": "Hf 0.000 0.000 0.000; C -1.664 0.274 1.485; H -2.419 -0.530 1.507; H -2.206 1.219 1.281; H -1.254 0.360 2.510; C 2.601 1.584 -0.899; N 1.419 1.448 -0.078; C 1.237 2.555 0.845; H 2.567 2.499 -1.521; H 3.524 1.631 -0.289; H 2.701 0.724 -1.582; H 0.323 2.412 1.449; H 2.084 2.649 1.552; H 1.130 3.522 0.316; C -1.019 -2.629 -1.046; N 0.040 -1.646 -1.188; C 1.010 -2.002 -2.201; H -1.735 -2.319 -0.264; H -1.593 -2.756 -1.985; H -0.625 -3.622 -0.756; H 0.545 -2.099 -3.201; H 1.794 -1.230 -2.276; H 1.512 -2.962 -1.972", "run_times": ["ωB97X-D3(BJ) relaxations of a neutral species, with its vibrations, and its single points in four functionals and with spin–orbit coupling, and its ions at that structure, its Hartree–Fock orbitals and its dipole in small fields, in PySCF (23 atoms): 2,471 s on 8 vCPUs (AMD EPYC).", "ωB97X-D3(BJ) single points of a neutral and its cation, with the neutral's Hartree–Fock orbitals and G0W0 levels, in PySCF (23 atoms): 182 s on 8 vCPUs (AMD EPYC)."]}